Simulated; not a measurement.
{"molecule": "RhCp(C4H6)", "what": "How (butadiene)(cyclopentadienyl)rhodium ionises, takes up an electron and breaks into ions, in the gas", "formula": "C9H11Rh", "ligands": {"Cp": "cyclopentadienyl", "C4H6": "butadiene"}, "about": "Each species is calculated as one molecule in vacuum, in its lowest form found. Molecules are chosen to fill series, and some have never been made.", "series": ["The ions of MCp(C4H6), in the gas", "The ions of Rh(C4H6)X, in the gas", "The ions of RhCpL (L neutral), in the gas", "Ions by the loss of Cp from MCp(C4H6), in the gas", "Ions by the loss of X from Rh(C4H6)X, in the gas", "Ions by the loss of Cp from RhCpL (L neutral), in the gas", "Ions by the loss of C4H6 from MCp(C4H6), in the gas", "Ions by the loss of C4H6 from Rh(C4H6)X, in the gas", "Ions by the loss of L from RhCpL (L neutral), in the gas"], "method": {"program": "PySCF 2.15.1, with density fitting. Our own code converges most of its orbitals, by direct minimisation, moves the atoms, and does some of its sums in a faster order.", "structures": "Relaxed in ωB97X-D3(BJ) and def2-TZVP (def2-SVP on C and H past 12 atoms), with core potentials beyond Kr, and with diffuse s and p functions for an anion. Differences of its forces gave the harmonic vibrations. Hirshfeld's charges and spins rest on spherical, spin-restricted Hartree–Fock atoms in their ground configurations, with fractional fillings.", "search": "A neutral's shapes, conformers and spins were searched with the learned potential OrbMol-v2, and then with DFT. Each ion was relaxed in its likely spins, first in def2-SVP, from the neutral's structure, from forms that the potential proposed and, with up to 8 atoms, from stretched and bent ones. It's the lowest form that any start reached, even if its bonds changed. Other isomers weren't searched for, and may lie lower.", "energies": "Differences of single points on those structures, with all electrons and scalar relativity (X2C), in x2c-TZVPPall with diffuse s, p and d functions (on H, x2c-TZVPall with a diffuse s). Each electronic state is the lowest found in ωB97X-D3(BJ), and the other methods start from it. Open shells are unrestricted, and so is a singlet where that was found to lower it. The main method is ωB97M-V, whose VV10 term is added after convergence, and B2GP-PLYP is a double hybrid. Each species has the spin that is lowest in ωB97M-V, unless all three other functionals put another lower. PBE0, and r²SCAN more so, tend to spread a hole or an extra electron too widely, which makes such ions too stable. An anion counts only if it holds its electron, in ωB97M-V and at its own structure, since the energy of one that doesn't depends on the basis.", "shared_terms": "Every method's value includes the same spin–orbit shift, from two-component X2C with Boettger's screening, in a split-valence basis, with 30% exact and 70% non-collinear Slater exchange, whose spin part is scaled where a transition metal's spin would otherwise change. In tests that scaling itself lowered a state by up to 0.14 eV (2% of an ionisation energy), and which states had it isn't recorded. The shift can also miss much of a degenerate level's lowering, which matters most in small radicals of heavy metals. Adiabatic values and thresholds are for 0 K, with the same unscaled zero-point energies. Vertical ones have none. An affinity is positive where the anion lies below the neutral.", "neutrals_whose_search_was_refined_in_PBE0-D3(BJ)_in_dft": ["RhCp(C4H6)", "Rh(C4H6)", "Cp", "RhCp", "1,3-C4H6"]}, "checks_against_measurements": ["On 24 measured vertical ionisation energies of transition metals' compounds (d⁰ and d¹⁰ halides and oxides, metallocenes and two carbonyls), ωB97M-V is off by a mean of 0.22 eV (2.3%), which passes the limit of 5% that was set beforehand, as do its trends. It had no case like this one, so this counts as unchecked.", "On 23 measured adiabatic ionisation energies of transition metals' compounds (small oxides, carbonyls, Cp compounds and three monofluorides), ωB97M-V is off by a mean of 0.22 eV (2.9%), which passes the limit of 5% that was set beforehand, as do its trends. It had no case like this one, so this counts as unchecked.", "On 36 measured adiabatic electron affinities of transition metals' compounds (mostly oxides and carbonyls, with only two halides), ωB97M-V is off by a mean of 0.20 eV (9.8%), which passes the limit of 12% that was set beforehand, as do its trends. It had no case like this one, so this counts as unchecked.", "On 14 measured vertical detachment energies (two thirds of them of metal halides' closed-shell anions), ωB97M-V is off by a mean of 0.13 eV (2.7%), but that is too few to judge. It gave no value for 1 more. Its mean signed error is -2.0%, and its largest is 0.22 eV. Its differences between related molecules are 17% off, and 5 of the 5 that are clearly not zero have the right sign. The other methods' mean errors are PBE0-D3(BJ) 11.1% on 14, r²SCAN-D4 15.0% on 14, B2GP-PLYP-D3(BJ) 5.4% on 14, CCSD(T) 1.2% on 14.", "On 16 measured thresholds of dissociative ionisation (of halomethanes, three hydrides and three carbonyls), ωB97M-V is off by a mean of 0.25 eV (2.1%), which passes the limit of 3% that was set beforehand, as do its trends. It had no case like this one, so this counts as unchecked.", "Vertical affinities and the other thresholds have no check of their own."], "check_of_the_search": "120 of these molecules, of up to 25 atoms, were drawn at random and calculated again from other starts, with twice the search. Of 63 main-group ones, 59 kept their ionisation energies and adiabatic affinity within 0.05 eV (about 0.5% of an ionisation energy), and in 1 a value changed by over 0.2 eV or only one search found the ion. Of 57 with a transition metal, 54 kept their ionisation energies and adiabatic affinity within 0.05 eV (about 0.5% of an ionisation energy), and in none a value changed by over 0.2 eV or only one search found the ion.", "check_in_a_second_code": "Psi4 1.11 repeated ωB97M-V's single points for 56 small molecules drawn at random, from its own first guess and with no search for the electronic state. Of 99 adiabatic ionisation energies and affinities, 88 agree within 0.02 eV (about 0.2% of an ionisation energy, or 1% of an affinity), and 9 differ by over 0.1 eV. In 8 of those Psi4's total energies are the higher, as they would be if it stopped in a higher state. The median difference is 0.3 meV. ", "doubts": ["Some of these results are doubtful; see the notes after them."], "ionisation": {"vertical_ionisation_energy": {"eV": {"ωB97M-V": 7.27, "PBE0-D3(BJ)": 7.18, "r²SCAN-D4": 7.11, "B2GP-PLYP-D3(BJ)": 7.28}, "agreement": "They agree on its sign, and span 0.17 eV (2% of ωB97M-V's).", "of_which_eV": {"spin–orbit": -0.01}}, "adiabatic_ionisation_energy": {"eV": {"ωB97M-V": 6.78, "PBE0-D3(BJ)": 6.73, "r²SCAN-D4": 6.69, "B2GP-PLYP-D3(BJ)": 6.86}, "agreement": "They agree on its sign, and span 0.17 eV (3% of ωB97M-V's).", "of_which_eV": {"zero-point": 0.0, "spin–orbit": 0.0}}, "the_ion's_relaxation_from_the_neutral's_structure_in_ωB97M-V_eV": -0.5, "the_orbital_that_is_emptied_in_ωB97M-V": {"percent_on": {"C 2p": 59, "Rh 4d": 34}, "rms_radius_Å": 2.0, "without_that_electron_it_is_a": "doublet"}}, "attachment": {"adiabatic_electron_affinity": {"eV": {"ωB97M-V": -0.22, "PBE0-D3(BJ)": -0.26, "r²SCAN-D4": -0.18, "B2GP-PLYP-D3(BJ)": -0.43}, "agreement": "They agree on its sign, and span 0.25 eV (114% of ωB97M-V's).", "of_which_eV": {"zero-point": 0.18, "spin–orbit": 0.0}}, "anion's_vertical_detachment_energy": {"eV": {"ωB97M-V": 0.63, "PBE0-D3(BJ)": 0.6, "r²SCAN-D4": 0.6, "B2GP-PLYP-D3(BJ)": 0.47}, "agreement": "They agree on its sign, and span 0.16 eV (25% of ωB97M-V's).", "of_which_eV": {"spin–orbit": -0.01}}, "the_extra_electron's_orbital_in_the_relaxed_anion_in_ωB97M-V": {"percent_on": {"C 2p": 49, "Rh 4d": 47}, "rms_radius_Å": 2.2, "without_that_electron_it_is_a": "singlet"}, "notes": ["At the neutral's structure, RhCp(C4H6)⁻ isn't bound in these calculations, so no vertical affinity is given.", "In ωB97M-V the anion lies above the neutral and a free electron, so it's at best metastable."]}, "breaking": {"a_threshold_is": "The least energy that an electron has to bring, for two parts at rest in their lowest forms. An ion can appear later than that, since no barrier or rate of breaking is calculated, and attachment happens only at the molecule's resonances, which aren't calculated either. A negative threshold means that the step gives out energy. To break a bond into neutrals or an ion pair, an electron usually has to excite the molecule first, which can take several eV more than the energy given. Only the breaks that are listed were calculated, and another, such as one within a ligand or the loss of H2 or HX, may need less.", "breaks": [{"parts": [{"species": "Rh(C4H6)", "name": "(butadiene)rhodium", "spins": {"Rh(C4H6)": "doublet", "Rh(C4H6)⁺": "singlet", "Rh(C4H6)⁻": "singlet"}, "in_ωB97M-V_eV": {"adiabatic ionisation energy": 6.22, "adiabatic electron affinity": 0.39}}, {"species": "Cp", "name": "cyclopentadienyl radical", "spins": {"Cp": "doublet", "Cp⁺": "triplet", "Cp⁻": "singlet"}, "in_ωB97M-V_eV": {"adiabatic ionisation energy": 8.32, "adiabatic electron affinity": 1.78}}], "thresholds": [{"bond dissociation energy at 0 K": "RhCp(C4H6) → Rh(C4H6) + Cp", "eV": {"ωB97M-V": 4.26, "PBE0-D3(BJ)": 4.32, "r²SCAN-D4": 4.4, "B2GP-PLYP-D3(BJ)": 4.82}, "agreement": "They agree on its sign, and span 0.56 eV (13% of ωB97M-V's).", "of_which_eV": {"zero-point": -0.24, "spin–orbit": 0.0}}, {"dissociative ionisation": "e⁻ + RhCp(C4H6) → Rh(C4H6)⁺ + Cp + 2 e⁻", "eV": {"ωB97M-V": 10.48, "PBE0-D3(BJ)": 10.52, "r²SCAN-D4": 10.57, "B2GP-PLYP-D3(BJ)": 10.84}, "agreement": "They agree on its sign, and span 0.36 eV (3% of ωB97M-V's).", "of_which_eV": {"zero-point": -0.18, "spin–orbit": 0.0}, "dissociation_energy_of_RhCp(C4H6)⁺_into_these_in_ωB97M-V_eV": 3.7}, {"dissociative ionisation": "e⁻ + RhCp(C4H6) → Rh(C4H6) + Cp⁺ + 2 e⁻", "eV": {"ωB97M-V": 12.57, "PBE0-D3(BJ)": 12.57, "r²SCAN-D4": 12.6, "B2GP-PLYP-D3(BJ)": 13.0}, "agreement": "They agree on its sign, and span 0.43 eV (3% of ωB97M-V's).", "of_which_eV": {"zero-point": -0.16, "spin–orbit": 0.0}, "dissociation_energy_of_RhCp(C4H6)⁺_into_these_in_ωB97M-V_eV": 5.8}, {"dissociative attachment": "e⁻ + RhCp(C4H6) → Rh(C4H6)⁻ + Cp", "eV": {"ωB97M-V": 3.86, "PBE0-D3(BJ)": 3.92, "r²SCAN-D4": 3.88, "B2GP-PLYP-D3(BJ)": 4.01}, "agreement": "They agree on its sign, and span 0.15 eV (4% of ωB97M-V's).", "of_which_eV": {"zero-point": -0.33, "spin–orbit": -0.01}, "dissociation_energy_of_RhCp(C4H6)⁻_into_these_in_ωB97M-V_eV": 3.65}, {"dissociative attachment": "e⁻ + RhCp(C4H6) → Rh(C4H6) + Cp⁻", "eV": {"ωB97M-V": 2.47, "PBE0-D3(BJ)": 2.59, "r²SCAN-D4": 2.72, "B2GP-PLYP-D3(BJ)": 2.98}, "agreement": "They agree on its sign, and span 0.51 eV (21% of ωB97M-V's).", "of_which_eV": {"zero-point": -0.24, "spin–orbit": 0.0}, "dissociation_energy_of_RhCp(C4H6)⁻_into_these_in_ωB97M-V_eV": 2.26}, {"ion pair": "e⁻ + RhCp(C4H6) → Rh(C4H6)⁺ + Cp⁻ + e⁻", "eV": {"ωB97M-V": 8.7, "PBE0-D3(BJ)": 8.79, "r²SCAN-D4": 8.88, "B2GP-PLYP-D3(BJ)": 9.0}, "agreement": "They agree on its sign, and span 0.30 eV (3% of ωB97M-V's).", "of_which_eV": {"zero-point": -0.18, "spin–orbit": 0.0}}]}, {"parts": [{"species": "RhCp", "name": "(cyclopentadienyl)rhodium", "spins": {"RhCp": "triplet", "RhCp⁺": "doublet", "RhCp⁻": "quartet"}, "in_ωB97M-V_eV": {"adiabatic ionisation energy": 6.57, "adiabatic electron affinity": 0.5}}, {"species": "1,3-C4H6", "name": "1,3-butadiene", "spins": {"1,3-C4H6": "singlet", "1,3-C4H6⁺": "doublet"}, "in_ωB97M-V_eV": {"adiabatic ionisation energy": 8.76}, "notes": ["No form of 1,3-C4H6⁻ was found that holds its electron and lies less than 1 eV above 1,3-C4H6, in ωB97X-D3(BJ) and without zero-point energy."]}], "thresholds": [{"bond dissociation energy at 0 K": "RhCp(C4H6) → RhCp + 1,3-C4H6", "eV": {"ωB97M-V": 3.05, "PBE0-D3(BJ)": 3.28, "r²SCAN-D4": 3.53, "B2GP-PLYP-D3(BJ)": 3.76}, "agreement": "They agree on its sign, and span 0.71 eV (23% of ωB97M-V's).", "of_which_eV": {"zero-point": -0.15, "spin–orbit": -0.01}}, {"dissociative ionisation": "e⁻ + RhCp(C4H6) → RhCp⁺ + 1,3-C4H6 + 2 e⁻", "eV": {"ωB97M-V": 9.62, "PBE0-D3(BJ)": 9.82, "r²SCAN-D4": 10.01, "B2GP-PLYP-D3(BJ)": 10.18}, "agreement": "They agree on its sign, and span 0.56 eV (6% of ωB97M-V's).", "of_which_eV": {"zero-point": -0.15, "spin–orbit": -0.02}, "dissociation_energy_of_RhCp(C4H6)⁺_into_these_in_ωB97M-V_eV": 2.84}, {"dissociative ionisation": "e⁻ + RhCp(C4H6) → RhCp + 1,3-C4H6⁺ + 2 e⁻", "eV": {"ωB97M-V": 11.81, "PBE0-D3(BJ)": 11.97, "r²SCAN-D4": 12.14, "B2GP-PLYP-D3(BJ)": 12.56}, "agreement": "They agree on its sign, and span 0.75 eV (6% of ωB97M-V's).", "of_which_eV": {"zero-point": -0.17, "spin–orbit": -0.01}, "dissociation_energy_of_RhCp(C4H6)⁺_into_these_in_ωB97M-V_eV": 5.03}, {"dissociative attachment": "e⁻ + RhCp(C4H6) → RhCp⁻ + 1,3-C4H6", "eV": {"ωB97M-V": 2.55, "PBE0-D3(BJ)": 2.65, "r²SCAN-D4": 2.74, "B2GP-PLYP-D3(BJ)": 3.14}, "agreement": "They agree on its sign, and span 0.59 eV (23% of ωB97M-V's).", "of_which_eV": {"zero-point": -0.17, "spin–orbit": -0.01}, "dissociation_energy_of_RhCp(C4H6)⁻_into_these_in_ωB97M-V_eV": 2.34}, {"ion pair": "e⁻ + RhCp(C4H6) → RhCp⁻ + 1,3-C4H6⁺ + e⁻", "eV": {"ωB97M-V": 11.31, "PBE0-D3(BJ)": 11.34, "r²SCAN-D4": 11.36, "B2GP-PLYP-D3(BJ)": 11.94}, "agreement": "They agree on its sign, and span 0.63 eV (6% of ωB97M-V's).", "of_which_eV": {"zero-point": -0.19, "spin–orbit": -0.01}}]}], "notes": ["In ωB97M-V the lowest dissociative ionisation here is e⁻ + RhCp(C4H6) → RhCp⁺ + 1,3-C4H6 + 2 e⁻, at 9.62 eV. It's the lowest in the other methods too.", "In ωB97M-V the lowest dissociative attachment here is e⁻ + RhCp(C4H6) → Rh(C4H6) + Cp⁻, at 2.47 eV. It's the lowest in the other methods too."]}, "structures": [{"species": "RhCp(C4H6)", "spin": "singlet", "in_ωB97X-D3(BJ)": {"parts": [{"part": "Rh", "count": 1, "Hirshfeld_charge_e": 0.34}, {"part": "Cp", "count": 1, "distances_Å": {"Rh–C": [2.196, 2.197, 2.203, 2.271, 2.272]}, "Hirshfeld_charge_e": -0.13}, {"part": "C4H6", "count": 1, "distances_Å": {"Rh–C": [2.09, 2.09, 2.114, 2.114]}, "Hirshfeld_charge_e": -0.2}], "angles_degrees": {"C4H6–Rh–Cp": [175]}, "zero_point_energy_eV": 4.752, "atoms_Å": "Rh 0.000 0.000 0.000; C -0.895 -0.022 2.088; C -0.848 -1.359 1.611; C 0.520 -1.674 1.324; C 1.333 -0.548 1.667; C 0.443 0.488 2.095; H -1.788 0.525 2.389; H -1.698 -2.027 1.477; H 0.885 -2.630 0.949; H 2.418 -0.491 1.616; H 0.740 1.486 2.418; C 0.356 1.809 -1.034; C -0.902 1.244 -1.417; C -0.872 -0.105 -1.896; C 0.412 -0.735 -1.939; H 0.327 2.745 -0.466; H 1.231 1.712 -1.685; H -1.859 1.730 -1.208; H -1.806 -0.650 -2.055; H 0.427 -1.820 -2.090; H 1.274 -0.215 -2.369"}}, {"species": "RhCp(C4H6)⁺", "spin": "doublet", "⟨S²⟩_in_ωB97M-V": 0.76, "starts_relaxed": {"by the learned potential": 30, "by DFT": 2}, "in_ωB97X-D3(BJ)": {"parts": [{"part": "Rh", "count": 1, "Hirshfeld_charge_e": 0.45, "Hirshfeld_spin": 0.51}, {"part": "Cp", "count": 1, "distances_Å": {"Rh–C": [2.183, 2.184, 2.21, 2.21, 2.224]}, "Hirshfeld_charge_e": 0.27, "Hirshfeld_spin": 0.26}, {"part": "C4H6", "count": 1, "distances_Å": {"Rh–C": [2.159, 2.16, 2.18, 2.18]}, "Hirshfeld_charge_e": 0.28, "Hirshfeld_spin": 0.23}], "angles_degrees": {"C4H6–Rh–Cp": [162]}, "zero_point_energy_eV": 4.756, "atoms_Å": "Rh 0.000 0.000 0.000; C -0.719 -0.314 2.066; C -0.417 -1.579 1.488; C 0.978 -1.584 1.142; C 1.545 -0.343 1.562; C 0.487 0.467 2.077; H -1.695 0.011 2.427; H -1.119 -2.397 1.327; H 1.521 -2.416 0.692; H 2.587 -0.042 1.449; H 0.589 1.479 2.468; C -0.571 1.905 -0.893; C -1.572 0.954 -1.132; C -1.266 -0.330 -1.718; C 0.044 -0.680 -2.071; H -0.809 2.780 -0.284; H 0.298 2.015 -1.553; H -2.564 1.084 -0.691; H -2.046 -1.097 -1.685; H 0.259 -1.718 -2.335; H 0.763 0.059 -2.444"}}, {"species": "RhCp(C4H6)⁻", "spin": "doublet", "⟨S²⟩_in_ωB97M-V": 0.77, "spins_relaxed": ["doublet", "quartet"], "starts_relaxed": {"by the learned potential": 26, "by DFT": 3}, "in_ωB97X-D3(BJ)": {"parts": [{"part": "Rh", "count": 1, "Hirshfeld_charge_e": 0.25, "Hirshfeld_spin": 0.62}, {"part": "Cp", "count": 1, "distances_Å": {"Rh–C": [2.284, 2.306, 2.364, 2.37, 2.439]}, "Hirshfeld_charge_e": -0.58, "Hirshfeld_spin": 0.13}, {"part": "C4H6", "count": 1, "distances_Å": {"Rh–C": [2.079, 2.114, 2.242, 2.708]}, "Hirshfeld_charge_e": -0.67, "Hirshfeld_spin": 0.25}], "angles_degrees": {"C4H6–Rh–Cp": [169]}, "zero_point_energy_eV": 4.57, "atoms_Å": "Rh 0.000 0.000 0.000; C -0.942 -0.221 2.239; C -0.822 -1.508 1.625; C 0.562 -1.757 1.383; C 1.294 -0.600 1.783; C 0.353 0.345 2.318; H -1.873 0.261 2.540; H -1.640 -2.202 1.426; H 0.983 -2.662 0.944; H 2.378 -0.482 1.756; H 0.598 1.333 2.711; C 0.460 1.671 -1.209; C -0.829 1.124 -1.540; C -0.872 -0.224 -2.053; C 0.219 -0.955 -2.525; H 0.477 2.670 -0.751; H 1.313 1.496 -1.880; H -1.767 1.658 -1.352; H -1.860 -0.702 -2.083; H 0.102 -2.015 -2.769; H 1.201 -0.504 -2.676"}}], "notes_on_the_results": {"doubts": ["The methods disagree on the spin of Rh(C4H6)⁻: the triplet is lower in PBE0-D3(BJ) and r²SCAN-D4, by up to 0.14 eV. The relaxed Rh(C4H6)⁻ is taken as the singlet in every method."]}, "run_times": ["ωB97X-D3(BJ) relaxations of a neutral species, with its vibrations, and its single points in four functionals and with spin–orbit coupling, and its ions at that structure, its Hartree–Fock orbitals and its dipole in small fields, in PySCF (21 atoms): 1,292 s on 16 vCPUs (AMD EPYC).", "search over the ions' shapes, conformers and spins, with the learned potential OrbMol-v2, 5 runs (10 to 21 atoms): 28 to 105 s each on 4 vCPUs (AMD EPYC, Intel Xeon).", "ωB97X-D3(BJ) relaxations of a cation, with its vibrations, and its single points in four functionals and with spin–orbit coupling, in PySCF (21 atoms): 1,198 s on 16 vCPUs (AMD EPYC).", "ωB97X-D3(BJ) relaxations of an anion, with its vibrations, and its single points in four functionals and with spin–orbit coupling, in PySCF (21 atoms): 1,654 s on 16 vCPUs (AMD EPYC).", "ωB97X-D3(BJ) relaxations of a neutral species, with its vibrations, and its single points in four functionals and with spin–orbit coupling, and its ions at that structure, its Hartree–Fock orbitals and its dipole in small fields, in PySCF, 2 runs (11 atoms): 939 to 1,481 s each on 8 vCPUs (AMD EPYC).", "ωB97X-D3(BJ) relaxations of a cation, with its vibrations, and its single points in four functionals and with spin–orbit coupling, in PySCF, 2 runs (11 atoms): 407 to 581 s each on 8 vCPUs (AMD EPYC, Intel Xeon).", "ωB97X-D3(BJ) relaxations of an anion, with its vibrations, and its single points in four functionals and with spin–orbit coupling, in PySCF, 2 runs (11 atoms): 881 to 1,202 s each on 8 vCPUs (AMD EPYC, Intel Xeon).", "ωB97X-D3(BJ) relaxations of a neutral species, with its vibrations, and its single points in four functionals and with spin–orbit coupling, and its ions at that structure, its Hartree–Fock orbitals and its dipole in small fields, in PySCF, 2 runs (10 atoms): 207 to 519 s each on 4 vCPUs (AMD EPYC).", "ωB97X-D3(BJ) relaxations of a cation, with its vibrations, and its single points in four functionals and with spin–orbit coupling, in PySCF, 2 runs (10 atoms): 285 to 537 s each on 4 vCPUs (AMD EPYC).", "ωB97X-D3(BJ) relaxations of an anion, with its vibrations, and its single points in four functionals and with spin–orbit coupling, in PySCF (10 atoms): 441 s on 4 vCPUs (AMD EPYC).", "ωB97X-D3(BJ) relaxations of an anion, in PySCF (10 atoms): 63 s on 4 vCPUs (AMD EPYC)."]}